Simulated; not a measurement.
{"material": "amorphous TeO₂", "defect": "As in place of Te", "method": "These results are calculated by density functional theory, in the hybrid HSE06 unless a key names another functional. The film is modelled by 6 periodic cells, with no surface, which were chosen from 8 for a low energy and a wide gap. First the learned potential PET-MAD-S 1.6 quenched them from the melt at about 50 K/ps, with springs to keep hot anions from pairing. r²SCAN then aged each by keeping whichever of over 100 local disturbances lowered it, and r²SCAN+rVV10 relaxed it to zero stress. Plain r²SCAN then relaxed its atoms once more. Each site is a random Te atom of a cell. The film only relaxes about the defect, and isn't melted or annealed with it, so an impurity that was there during growth may be bonded otherwise. Our plane-wave PAW DFT code relaxed each charge at fixed volume and spin, first in r²SCAN (500 eV) from distorted starts and from the neighbouring charges' structures, and then in HSE06 (450 eV) from the best of those, at Γ. Spin–orbit coupling and zero-point motion are left out. Charged cells have Kumagai and Oba's correction, and vertical levels that of Gake et al., both in our own code, with the film's dielectric constants from perturbation theory in r²SCAN, at Γ in one to three of its cells.", "known_error": "In our tests, mostly on vacancies, H and main-group guests in oxides and nitrides, a site's thermodynamic level in HSE06 moved by 0.05 eV in VASP at the same structures (root mean square), by 0.2 in a cell four times as large, and by 0.2 with 60% more starts, which moved a mean of six sites by 0.1. Most hardly moved, and a few by 1 eV or more. Those starts moved HSE06's vertical levels by 0.4 eV, and formation energies in both HSE06 and r²SCAN by 0.2, apart from two sites in Si₃N₄. Where we compared them, HSE06's gaps of such cells lay from about 1.5 eV under measured ones (SiO₂ and AlN) to about 1 over (Nb₂O₅), so whether a level near an edge is in a real film's gap isn't settled.", "check_against_measurements": "In HSE06, eleven vertical levels in amorphous oxides were 0.9 eV from measured absorption, photoemission and detrapping energies (root mean square), which misses our bar of 0.6, though an absorption also has the attraction that these leave out. The error in a change was 1.2 eV, against 2.1 for predicting none. HSE06's thermodynamic levels in two silicate glasses failed against redox potentials in melts: under 80% of pairs were in order, and changes were worse than predicting none. A melt compensates each charge and these cells don't, and the errors follow the defect's charge, by about 1 eV for each unit.", "definitions": "A level is the Fermi level at which two relaxed charges are equal in energy, whatever barrier lies between them. A vertical level keeps the atoms of its first charge, and has no attraction between electron and hole. Each method's edges are its own highest filled and lowest empty levels of the same cell with nothing added. They can be tail states, and they and the film's own traps can lie on the miscoordinated atoms that a fast quench leaves. U is the level at which a charge gains an electron less that at which it loses one. It is given only at sites where every carrier is on or beside the defect, and the spin on the As changes in both steps with no bond between anions made or broken, so its mean needn't be the difference of the mean levels. A carrier counts as spread if under about half of it lies in a sphere of 15 atoms' volume. So small a cell can't hold a shallow, hydrogen-like state. A state with no unpaired electron is spin-restricted. Each method has its own state of each charge, which is the lowest that it found, except that one with a spread carrier has to be 0.7 eV lower to count, and one with a carrier trapped elsewhere 0.5 eV. Charges that weren't tried can be lower, as the film itself can trap further carriers. A bond is any contact within 0.45 Å of the covalent radii's sum that no third atom bridges at over 80°. Formation energies have the Fermi level at the method's own valence edge, and exchange atoms with black As and trigonal Te. They leave out what the glass itself gained, where undoing the defect shows a gain. If the As held all the change, its formal valence would be the charge plus 4. An atom's spin or share is that in its Voronoi cell.", "charges_tried": ["+1", "0", "−1"], "site": "3 of 6", "place_angstrom": [7.51, 4.32, 1.57], "bonds_of_the_Te_that_was_there_in_r2scan": "O at 1.89, O at 1.92, O at 2.08, O at 2.10 Å", "the_host_cells_atoms_by_number_of_bonds_in_r2scan": {"O": {"1": 4, "2": 59, "3": 5}, "Te": {"3": 6, "4": 21, "5": 7}}, "structure_before_relaxing_made_from_the_r2scan_host": {"lattice_angstrom": [[11.689, 0.413, 0.108], [0.408, 12.159, -0.186], [0.103, -0.189, 11.283]], "positions_angstrom": {"O1": [3.26, 4.94, 6.33], "O2": [4.18, 8.96, 10.59], "O3": [10.74, 4.18, 10.02], "O4": [5.55, 7.62, 1.23], "O5": [5.64, 3.93, 7.05], "O6": [0.35, 11.66, 9.03], "O7": [6.47, 4.13, 11.32], "O8": [8.82, 3.0, 3.57], "O9": [9.01, 12.42, 3.95], "O10": [1.46, 7.11, 0.15], "O11": [7.77, 5.45, 6.95], "O12": [10.88, 8.06, 4.29], "O13": [7.81, 9.71, 9.44], "O14": [1.95, 4.43, 10.61], "O15": [10.85, 7.01, 6.99], "O16": [8.89, 3.19, 0.95], "O17": [8.99, 0.51, 8.38], "O18": [0.44, 1.87, 5.2], "O19": [8.43, 5.95, 0.67], "O20": [6.99, 1.53, 10.5], "O21": [9.34, 10.75, 6.12], "O22": [8.94, 6.04, 4.64], "O23": [3.32, 7.07, 8.17], "O24": [5.22, 1.36, 7.02], "O25": [9.99, 0.0, 0.33], "O26": [1.69, 9.09, 3.88], "O27": [10.62, 7.76, 0.66], "O28": [4.15, 11.23, 5.41], "O29": [8.18, 9.56, 4.22], "O30": [6.61, 2.47, 1.99], "O31": [1.73, 1.72, 9.94], "O32": [3.09, 8.32, 1.69], "O33": [6.19, 5.41, 9.15], "O34": [1.6, 1.04, 2.68], "O35": [4.72, 3.92, 3.41], "O36": [8.31, 3.49, 9.14], "O37": [-0.43, -0.4, 6.59], "O38": [5.25, 12.32, 0.53], "O39": [4.53, 6.67, 3.9], "O40": [9.64, 10.31, 2.04], "O41": [8.12, 8.68, 0.53], "O42": [9.12, 7.38, 9.28], "O43": [6.41, 10.2, 6.38], "O44": [9.87, 3.98, 5.93], "O45": [3.16, 2.78, 8.02], "O46": [11.67, 6.57, 9.51], "O47": [6.04, 2.11, 4.54], "O48": [1.32, 6.47, 2.78], "O49": [2.12, 3.72, 2.27], "O50": [3.59, 11.19, 2.5], "O51": [4.33, 10.13, 8.07], "O52": [3.75, 5.55, 1.47], "O53": [4.48, 1.19, 9.74], "O54": [6.17, 12.07, 3.06], "O55": [6.7, 7.77, 7.94], "O56": [3.46, 1.34, 4.48], "O57": [1.02, 9.96, -0.29], "O58": [2.28, 9.59, 6.5], "O59": [5.37, 9.34, 3.53], "O60": [10.89, 2.61, 7.91], "O61": [13.44, 7.4, 5.84], "O62": [10.43, 5.86, 2.52], "O63": [10.73, 1.4, 2.59], "O64": [6.58, 7.69, 5.28], "O65": [7.82, 2.35, 6.4], "O66": [0.48, 2.58, 0.81], "O67": [7.73, 11.53, 0.38], "O68": [3.0, 11.38, 9.91], "Te69": [2.09, 5.96, 7.38], "Te70": [4.98, 1.97, 2.93], "Te71": [4.38, 9.57, 6.23], "Te72": [6.7, 0.92, 5.91], "Te73": [9.26, 10.42, 0.15], "Te74": [0.16, 5.71, -0.1], "Te75": [0.6, 11.78, -0.38], "Te76": [10.84, 6.19, 4.36], "Te77": [8.11, 4.29, 5.34], "Te78": [9.74, 10.68, 4.1], "Te79": [10.57, 11.31, 7.82], "Te80": [9.13, 7.36, 1.74], "Te81": [5.95, 5.99, 7.35], "Te82": [7.79, 8.96, 6.11], "Te83": [2.77, 12.04, 4.05], "Te84": [2.89, 9.55, 9.37], "Te85": [10.13, 6.02, 8.36], "Te86": [2.26, 3.03, 0.23], "Te87": [6.46, 3.32, 9.58], "Te88": [9.98, 2.54, 9.64], "Te89": [4.12, 3.04, 6.4], "Te90": [8.81, 1.54, 2.38], "Te91": [10.5, 1.92, 6.14], "Te92": [3.95, 7.2, 0.35], "Te93": [7.35, 7.98, 9.83], "Te94": [6.05, 7.59, 3.32], "Te95": [1.2, 8.15, 1.98], "Te96": [6.43, 12.06, 10.26], "Te97": [5.39, 10.77, 1.97], "Te98": [0.35, 2.43, 2.8], "Te99": [0.9, 8.7, 5.53], "Te100": [2.93, 0.85, 8.75], "Te101": [3.2, 5.15, 3.25], "As102": [7.51, 4.32, 1.57]}}, "gap_in_hse06_ev": 3.94, "gap_in_r2scan_ev": 3.1, "levels": [{"charges": "+1/0", "above_valence_edge_in_hse06_ev": 2.73, "below_conduction_edge_in_hse06_ev": 1.22, "above_valence_edge_in_r2scan_ev": 2.15}, {"charges": "0/−1", "above_valence_edge_in_hse06_ev": 0.61, "below_conduction_edge_in_hse06_ev": 3.33, "above_valence_edge_in_r2scan_ev": 0.21}, {"charges": "+1/−1", "above_valence_edge_in_hse06_ev": 1.67, "below_conduction_edge_in_hse06_ev": 2.27, "above_valence_edge_in_r2scan_ev": 1.18}], "vertical_levels": [{"from_charge": "0", "to_charge": "+1", "above_valence_edge_in_hse06_ev": -0.17, "below_conduction_edge_in_hse06_ev": 4.12, "notes_on_hse06": ["Here it lies within the valence band."]}, {"from_charge": "0", "to_charge": "−1", "above_valence_edge_in_hse06_ev": 2.42, "below_conduction_edge_in_hse06_ev": 1.52}], "u_by_charge_in_hse06_ev": {"0": -2.12}, "states_in_hse06": [{"charge": "+1", "unpaired_electrons": 0, "lowest_of_the_charges_tried_at_fermi_levels": "below 1.67 eV", "formation_energy_in_r2scan_ev": -1.71, "correction_included_in_hse06_ev": -0.04, "bonds_of_the_added_As": "O at 1.63, O at 1.68, O at 1.73, O at 1.73 Å", "unpaired_electrons_tried_in_either_method": [0], "starts": {"HSE06": 1, "r²SCAN": 13}, "largest_force_ev_per_angstrom": 0.023, "relaxed_positions_of_atoms_that_moved_over_0.15_angstrom": {"O7": [6.64, 4.14, 11.39], "O8": [9.13, 2.97, 3.85], "O16": [8.94, 3.35, 1.08], "O19": [8.54, 6.05, 0.57], "O20": [6.93, 1.6, 10.75], "O22": [9.07, 6.1, 4.73], "O30": [7.16, 4.89, 2.68], "O35": [4.5, 3.69, 3.56], "O39": [4.62, 6.52, 3.85], "O47": [6.24, 2.02, 4.38], "O50": [3.49, 11.08, 2.45], "O54": [5.98, 11.96, 3.11], "O56": [3.51, 1.27, 4.24], "O63": [10.67, 1.4, 2.45], "Te70": [4.91, 1.81, 3.07], "Te77": [8.23, 4.4, 5.29], "Te90": [8.82, 1.71, 2.55], "As102": [7.84, 4.62, 1.22]}}, {"charge": "0", "unpaired_electrons": 1, "carriers": "on or beside the defect", "formation_energy_in_r2scan_ev": 0.44, "bonds_of_the_added_As": "O at 1.73, O at 1.75, O at 1.87, O at 1.90 Å", "atoms_with_most_spin": [{"atom": "As102", "spin": 0.38}, {"atom": "O19", "spin": 0.23, "from_the_added_atom_angstrom": 1.9, "bonds": "As at 1.90, Te at 1.92 Å"}, {"atom": "O30", "spin": 0.22, "from_the_added_atom_angstrom": 1.9, "bonds": "As at 1.87, Te at 2.05, Te at 2.38 Å"}], "other_minima": [{"uncorrected_energy_over_this_in_hse06_ev": -0.25, "unpaired_electrons": 1, "carriers": "some trapped elsewhere in the film"}], "unpaired_electrons_tried_in_either_method": [1], "starts": {"HSE06": 2, "r²SCAN": 16}, "largest_force_ev_per_angstrom": 0.018, "relaxed_positions_of_atoms_that_moved_over_0.15_angstrom": {"O8": [9.06, 2.95, 3.76], "O30": [6.74, 2.83, 2.2], "O35": [4.6, 3.92, 3.55], "O56": [3.53, 1.39, 4.34], "As102": [7.57, 4.27, 1.35]}}, {"charge": "−1", "unpaired_electrons": 0, "carriers": "on or beside the defect", "lowest_of_the_charges_tried_at_fermi_levels": "above 1.67 eV", "formation_energy_in_r2scan_ev": 0.65, "correction_included_in_hse06_ev": 0.13, "bonds_of_the_added_As": "O at 1.78, O at 1.78, O at 1.84 Å", "unpaired_electrons_tried_in_either_method": [0, 2], "starts": {"HSE06": 1, "r²SCAN": 17}, "largest_force_ev_per_angstrom": 0.036, "relaxed_positions_of_atoms_that_moved_over_0.15_angstrom": {"O8": [8.91, 3.03, 3.73], "O9": [8.85, 12.41, 3.97], "O16": [8.84, 3.35, 1.04], "O30": [6.66, 2.44, 2.17], "O63": [10.65, 1.55, 2.52], "Te90": [8.65, 1.81, 2.31], "As102": [7.63, 4.61, 1.41]}}]}